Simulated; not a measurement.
{"material": "amorphous SiO₂/largely crystalline HfO₂ with an oxide layer of 75% Pm and 25% Sn", "family": "dipole layers between amorphous silica and largely crystalline hafnia", "design": {"dopant": "Sn", "codopant": "Pm", "share": 75}, "added_cations_1e14_per_cm2": {"Pm": 5.44, "Sn": 1.81}, "method": "Learned potentials made this structure. NEP89 quenched the two films, and PET-MAD relaxed them, and then, with every mass set to 25 u, melted the middle of the stack at 5000 K, held it at 3200 K for 4.5 ps, cooled it to 1400 K in 9 ps and then to 100 K, and relaxed it. r²SCAN in our DFT code at 500 eV (PAW, Γ point, dipole correction) then relaxed it for up to 12 steps, towards 0.12 eV/Å. Atoms tagged 0 stayed where the potentials put them, and those tagged 2 moved as one body. The undoped stacks' and crystalline oxides' values were calculated beforehand in our DFT code, with the same PAW files. A threshold shift is the vacuum step of a blank, which is the same stack with a layer of HfO₂, less this stack's. The learned potential is poor for open 4f shells, so it melted La in place of Pm, and only the DFT relaxation tells the two apart. There Pm is trivalent, with its 4f electrons held in the core, so their levels are left out of the gap.", "check_against_measurements": "This method missed its check: for six elements, differences between mean shifts were 0.32 V off, where 0.25 was allowed and predicting no change gives 0.44. That supports a large change's direction, and not its size. The other quantities are unchecked. No measured shift was compared for Pm. No measured shift was compared for Sn.", "limits": "There is no silicon channel, gate metal or fixed charge, and the layer was put at the interface by hand. The potentials have no explicit long-range electrostatics. PET-MAD's energies favour large dipoles more than r²SCAN's do, so it probably exaggerates differences between layers. The slab's free faces can set its gap. The melt's height is fixed by an assumed volume for each oxide, which the added thickness mostly repeats.", "note": "This is one small glass. Its step scatters from glass to glass by 0.6 to 1.2 V, depending on the layer, so only the mean of many is a prediction. A state's shares are as our DFT code divides it among the atoms, and another division would give other shares.", "caution": "Some of these results are doubtful; see the notes after them.", "zero_of_the_shifts": "The blank only adds HfO₂ to HfO₂, which should shift nothing, yet its vacuum step lies 0.26 ± 0.05 V from that of the stack with no layer, for an unknown cause. So the zero of these shifts is unsure by about that much, and those from the blank were mostly more negative than the measured ones.", "threshold_shift_of_all_cells_V": {"mean": -0.425, "standard_error": 0.08, "cells": 123, "mean_from_the_stack_with_no_layer": -0.168}, "r2SCAN": {"vacuum_step_hafnia_less_silica_eV": -0.101, "slab_gap_eV": 0.652, "highest_filled_state_shares": {"O": 0.95, "Si": 0.0, "Hf": 0.05, "Sn": 0.0, "Pm": 0.0}, "lowest_empty_state_shares": {"O": 0.52, "Si": 0.04, "Hf": 0.0, "Sn": 0.43, "Pm": 0.0}, "threshold_shift_V": -1.264, "largest_force_left_eV_per_angstrom": 3.478, "dopants": {"Pm": {"effective_coordination_number": 5.35, "oxygen_bond_angstrom": 2.373, "share_of_its_oxygens_on_Si": 0.48, "share_of_its_oxygens_on_Hf": 0.6}, "Sn": {"effective_coordination_number": 4.15, "oxygen_bond_angstrom": 2.002, "share_of_its_oxygens_on_Si": 0.89, "share_of_its_oxygens_on_Hf": 0.0}}, "Si_O_Si_bridges": 37, "oxygens_on_one_Si": 22, "O_O_bonds": 0}, "structure_from_the_learned_potentials": {"cell_angstrom": [10.5, 10.5, 30.0], "elements": "O O O O O Si Si O Si Si Si Si O O O O O O Si O O O Si O Si Si O Si Si O O O O O O Si O O O O Si O O O O Si Si Si O O O Si Si Si O O O O O O O Si O O O Si O O Si Si O O Hf O O O Hf Hf O O O O Hf O O Hf O O Hf O Hf O O O Hf O O O O O Hf Hf O O O O O O O Hf O O O O O O O Hf Hf Hf Hf O O O O O Hf O O Hf Hf O O Hf Hf O O Hf Hf O Hf Hf O O O Sn O O O Pm O O O Pm O O Pm Pm Pm O O Sn O Pm O", "tags": "000111011101001011000011101100111010001100010100101011000010011110001111122112112121112111222211122221122222211211121122211122222212112112111221111111111111111111111", "positions_angstrom": [[0.65, 7.372, 8.916], [7.923, 1.244, 9.145], [8.606, 9.774, 6.132], [0.84, 1.393, 11.503], [2.725, 10.074, 11.388], [7.371, 5.561, 10.15], [7.054, 9.508, 6.575], [6.479, 6.309, 11.271], [8.102, 2.868, 9.538], [2.966, 2.817, 15.729], [3.577, 5.791, 7.507], [5.632, 9.096, 13.808], [9.646, 9.429, 8.44], [1.666, 3.479, 5.58], [9.341, 7.641, 10.684], [0.365, 2.667, 7.678], [10.03, 2.646, 13.306], [1.094, 5.952, 10.941], [6.63, 6.561, 7.31], [2.725, 1.775, 7.202], [2.504, 6.864, 6.908], [7.392, 6.573, 8.755], [10.254, 9.261, 15.458], [10.334, 5.764, 16.946], [7.648, 0.638, 13.257], [6.426, 0.661, 8.882], [5.593, 0.541, 10.223], [9.854, 1.943, 11.882], [10.016, 9.482, 6.872], [9.395, 3.806, 5.807], [9.343, 2.771, 10.579], [8.94, 5.289, 10.531], [7.167, 9.593, 13.437], [0.58, 0.2, 6.689], [8.852, 8.414, 15.559], [1.262, 1.297, 7.691], [8.175, 3.65, 8.12], [7.003, 2.709, 5.881], [6.931, 3.92, 10.128], [3.222, 7.674, 10.488], [0.353, 3.848, 6.531], [1.536, 0.612, 9.12], [5.041, 6.431, 7.599], [8.127, 1.172, 14.737], [3.737, 4.37, 6.761], [10.319, 2.853, 19.989], [5.783, 1.675, 6.19], [3.136, 2.977, 6.196], [8.76, 0.739, 12.093], [4.432, 2.27, 5.463], [5.188, 9.702, 15.22], [7.929, 3.869, 6.534], [2.651, 6.087, 10.447], [1.399, 0.167, 10.662], [6.676, 9.743, 8.148], [6.801, 7.912, 6.405], [5.627, 1.62, 7.825], [6.175, 0.134, 5.748], [4.764, 9.49, 12.432], [0.434, 5.36, 7.148], [0.163, 8.031, 6.455], [10.196, 8.486, 9.638], [0.444, 9.408, 10.695], [1.879, 1.598, 15.427], [5.818, 7.486, 13.809], [0.928, 6.899, 7.361], [2.892, 5.455, 8.938], [7.207, 5.324, 6.423], [3.428, 8.646, 11.825], [10.015, 6.243, 11.3], [3.609, 5.196, 11.397], [9.825, 6.225, 12.873], [3.429, 7.606, 19.061], [1.559, 0.107, 22.524], [10.303, 8.212, 24.534], [6.874, 3.958, 20.574], [6.73, 2.464, 19.109], [3.306, 1.523, 23.007], [2.75, 4.164, 14.861], [3.314, 1.224, 20.859], [6.808, 0.153, 24.479], [5.172, 8.909, 18.757], [10.304, 6.772, 23.011], [5.131, 6.342, 18.967], [1.82, 8.833, 18.669], [8.495, 10.272, 20.291], [5.055, 7.886, 22.72], [2.292, 0.774, 18.507], [8.564, 5.135, 20.476], [3.442, 7.593, 16.994], [5.056, 9.36, 24.109], [8.566, 5.358, 22.525], [3.305, 0.154, 24.48], [8.552, 7.884, 22.723], [5.073, 10.346, 20.372], [6.793, 1.231, 20.904], [10.218, 1.393, 20.673], [6.802, 8.212, 24.537], [5.055, 2.638, 22.717], [6.807, 5.402, 24.479], [5.056, 4.109, 24.108], [1.723, 10.258, 20.161], [5.862, 4.829, 13.648], [10.308, 5.403, 24.484], [3.306, 5.404, 24.482], [3.306, 8.214, 24.535], [8.567, 0.106, 22.525], [1.558, 5.356, 22.525], [10.308, 0.152, 24.482], [1.591, 5.107, 20.445], [3.269, 3.942, 20.59], [8.556, 2.635, 22.722], [3.294, 6.455, 20.894], [9.948, 3.0, 16.287], [0.099, 10.145, 14.16], [1.555, 7.885, 22.724], [8.026, 0.852, 18.699], [3.301, 2.499, 19.032], [3.304, 6.774, 23.009], [6.803, 6.773, 23.011], [1.556, 9.359, 24.11], [4.403, 2.084, 15.602], [6.817, 9.145, 20.696], [10.308, 9.409, 20.225], [5.06, 0.11, 22.524], [10.308, 2.962, 24.532], [8.556, 9.358, 24.11], [6.804, 2.964, 24.533], [1.558, 2.635, 22.72], [1.558, 4.108, 24.109], [8.877, 4.384, 17.101], [3.308, 2.963, 24.534], [8.202, 8.792, 18.539], [5.043, 4.973, 20.415], [6.805, 1.525, 23.009], [10.29, 6.459, 20.704], [6.888, 6.479, 20.942], [8.559, 4.108, 24.109], [6.723, 7.63, 19.281], [7.819, 5.028, 15.593], [10.389, 1.586, 15.015], [10.307, 1.522, 23.008], [5.057, 5.359, 22.523], [5.094, 1.152, 18.823], [8.174, 6.041, 18.699], [4.641, 1.437, 11.762], [1.226, 3.244, 19.32], [9.019, 3.417, 19.136], [1.001, 8.372, 15.998], [2.953, 9.824, 16.546], [3.388, 9.151, 20.585], [10.282, 4.005, 21.133], [2.823, 3.392, 17.264], [2.047, 5.856, 16.236], [5.042, 3.617, 18.908], [7.202, 2.981, 17.232], [10.295, 7.646, 18.411], [7.561, 10.301, 16.707], [8.042, 6.654, 14.111], [6.37, 1.589, 12.94], [3.304, 7.519, 12.984], [4.89, 6.097, 12.586], [9.944, 0.017, 16.528], [6.318, 3.146, 15.004], [1.915, 6.118, 18.747]]}, "structure_after_r2SCAN": {"cell_angstrom": [10.5, 10.5, 30.0], "elements": "O O O O O Si Si O Si Si Si Si O O O O O O Si O O O Si O Si Si O Si Si O O O O O O Si O O O O Si O O O O Si Si Si O O O Si Si Si O O O O O O O Si O O O Si O O Si Si O O Hf O O O Hf Hf O O O O Hf O O Hf O O Hf O Hf O O O Hf O O O O O Hf Hf O O O O O O O Hf O O O O O O O Hf Hf Hf Hf O O O O O Hf O O Hf Hf O O Hf Hf O O Hf Hf O Hf Hf O O O Sn O O O Pm O O O Pm O O Pm Pm Pm O O Sn O Pm O", "tags": "000111011101001011000011101100111010001100010100101011000010011110001111122112112121112111222211122221122222211211121122211122222212112112111221111111111111111111111", "positions_angstrom": [[0.65, 7.372, 8.916], [7.923, 1.244, 9.145], [8.606, 9.774, 6.132], [1.056, 1.413, 11.456], [2.949, 10.126, 11.395], [7.518, 5.552, 10.112], [7.054, 9.508, 6.575], [6.758, 6.267, 11.374], [8.158, 2.862, 9.528], [3.351, 2.32, 14.833], [3.577, 5.791, 7.507], [5.863, 8.943, 13.713], [9.646, 9.429, 8.44], [1.666, 3.479, 5.58], [9.431, 7.673, 10.736], [0.365, 2.667, 7.678], [10.036, 2.401, 13.224], [1.229, 5.977, 10.913], [6.63, 6.561, 7.31], [2.725, 1.775, 7.202], [2.504, 6.864, 6.908], [7.392, 6.573, 8.755], [10.554, 8.788, 14.982], [10.896, 5.304, 16.56], [8.046, 0.284, 12.994], [6.426, 0.661, 8.882], [5.488, 0.635, 10.204], [10.004, 1.834, 11.738], [10.016, 9.482, 6.872], [9.395, 3.806, 5.807], [9.442, 2.718, 10.508], [9.11, 5.3, 10.334], [7.344, 9.323, 13.087], [0.58, 0.2, 6.689], [9.092, 8.057, 15.061], [1.262, 1.297, 7.691], [8.175, 3.65, 8.12], [7.003, 2.709, 5.881], [7.038, 3.924, 10.18], [3.324, 7.676, 10.434], [0.353, 3.848, 6.531], [1.536, 0.612, 9.12], [5.041, 6.431, 7.599], [8.482, 0.703, 14.503], [3.737, 4.37, 6.761], [11.084, 2.374, 19.338], [5.783, 1.675, 6.19], [3.136, 2.977, 6.196], [9.132, 0.413, 11.812], [4.432, 2.27, 5.463], [5.458, 9.689, 15.046], [7.929, 3.869, 6.534], [2.762, 6.092, 10.429], [1.563, 0.136, 10.647], [6.676, 9.743, 8.148], [6.801, 7.912, 6.405], [5.627, 1.62, 7.825], [6.175, 0.134, 5.748], [4.929, 9.366, 12.371], [0.434, 5.36, 7.148], [0.163, 8.031, 6.455], [10.255, 8.511, 9.649], [0.699, 9.318, 10.665], [2.305, 1.038, 14.769], [5.902, 7.346, 13.806], [0.928, 6.899, 7.361], [2.892, 5.455, 8.938], [7.207, 5.324, 6.423], [3.523, 8.575, 11.784], [10.134, 6.219, 11.2], [3.767, 5.197, 11.349], [9.998, 6.051, 12.758], [4.103, 7.14, 18.444], [2.254, -0.371, 21.974], [10.998, 7.734, 23.984], [7.533, 3.475, 20.068], [7.404, 1.989, 18.641], [4.001, 1.045, 22.458], [2.693, 3.77, 14.441], [4.008, 0.73, 20.269], [7.503, -0.324, 23.929], [5.921, 8.435, 18.162], [10.999, 6.294, 22.461], [5.802, 5.868, 18.4], [2.39, 8.346, 18.169], [9.162, 9.782, 19.822], [5.75, 7.408, 22.171], [2.848, 0.287, 18.0], [9.24, 4.592, 19.979], [3.951, 7.278, 16.382], [5.751, 8.882, 23.559], [9.262, 4.88, 21.975], [4.0, -0.324, 23.93], [9.247, 7.406, 22.173], [5.754, 9.834, 19.834], [7.468, 0.739, 20.363], [11.026, 0.92, 20.053], [7.497, 7.734, 23.987], [5.75, 2.16, 22.167], [7.502, 4.925, 23.93], [5.751, 3.631, 23.558], [2.356, 9.773, 19.679], [6.101, 4.778, 13.674], [11.003, 4.925, 23.934], [4.001, 4.927, 23.932], [4.001, 7.736, 23.985], [9.262, -0.372, 21.975], [2.253, 4.879, 21.975], [11.003, -0.326, 23.932], [2.297, 4.653, 19.864], [3.917, 3.439, 20.026], [9.251, 2.157, 22.172], [3.971, 5.972, 20.299], [10.583, 2.481, 16.03], [0.429, 9.661, 13.689], [2.25, 7.407, 22.174], [8.722, 0.397, 18.223], [3.997, 1.958, 18.498], [3.999, 6.296, 22.46], [7.498, 6.296, 22.461], [2.251, 8.881, 23.56], [4.656, 1.894, 13.718], [7.483, 8.65, 20.182], [10.954, 8.895, 19.796], [5.755, -0.367, 21.974], [11.003, 2.484, 23.982], [9.251, 8.88, 23.56], [7.499, 2.486, 23.983], [2.254, 2.157, 22.17], [2.253, 3.63, 23.559], [9.562, 4.028, 16.671], [4.003, 2.485, 23.984], [8.892, 8.293, 18.04], [5.681, 4.51, 19.884], [7.5, 1.047, 22.459], [10.976, 5.967, 20.144], [7.56, 5.977, 20.4], [9.254, 3.631, 23.559], [7.402, 7.127, 18.776], [8.456, 4.554, 15.126], [10.786, 1.097, 14.702], [11.002, 1.044, 22.458], [5.752, 4.881, 21.973], [5.808, 0.636, 18.262], [8.816, 5.517, 18.199], [4.961, 0.937, 12.126], [1.934, 2.835, 18.555], [9.676, 2.923, 18.616], [1.296, 7.884, 15.54], [3.162, 9.42, 16.17], [4.079, 8.653, 19.966], [11.041, 3.503, 20.51], [3.999, 2.337, 16.368], [2.417, 5.681, 15.668], [5.706, 3.123, 18.405], [7.746, 2.521, 16.703], [10.933, 7.15, 18.083], [7.988, 9.83, 16.45], [8.079, 6.285, 13.781], [6.906, 1.427, 12.624], [3.381, 7.487, 12.962], [5.084, 5.976, 12.559], [10.406, -0.46, 16.092], [6.962, 2.874, 14.628], [2.61, 5.645, 18.111]]}, "notes_on_the_results": {"known_limit": "Where our DFT code holds a lanthanide's 4f shell in the core, it uses pslibrary's PAW files with an added f projector. That projector was set by agreement with VASP, so a repeat in VASP isn't wholly independent. "}, "run_times": ["melt and quench of 2 cells with the learned potential PET-MAD, 64 runs (165 atoms): 2,199 to 6,314 s each on 4 vCPUs (AMD EPYC, Intel Xeon).", "r²SCAN relaxation in our DFT code, 126 runs (165 atoms): 157 to 1,215 s each on 16 vCPUs (AMD EPYC, Intel Xeon).", "HSE06 single point in our DFT code, 4 runs (165 atoms): 413 to 1,012 s each on 16 vCPUs (AMD EPYC, Intel Xeon)."]}